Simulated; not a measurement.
{"formula": "Sc5Ag4Au", "space_group": "P4/mmm", "property": "Mössbauer parameters", "of": {"nucleus": "197Au"}, "method": {"name": "r²SCAN", "program": "dft", "known_error": "Those of linear gold(I) were 11 to 38% too small, and those of square-planar gold(III) up to 1.9 mm/s off, most of all where the measured one is near zero."}, "notes": ["Spin–orbit coupling is left out, which can move the gradients at and beside Au. In our tests it moved some heavy elements' by next to nothing, and Bi's in Bi₂Se₃ by over half.", "The line was fitted to shifts from −1.47 to +2.45 mm/s, so one outside that range may be further off."], "structure": {"cell": {"a": 3.41, "c": 17.041}, "sites": [["Sc", "1a", 0, 0, 0], ["Sc", "2g", 0, 0, 0.2011], ["Sc", "2g", 0, 0, 0.4027], ["Ag", "2h", 0.5, 0.5, 0.1], ["Ag", "2h", 0.5, 0.5, 0.3011], ["Au", "1d", 0.5, 0.5, 0.5]], "relaxed_in": "r²SCAN", "starting_structure": "a calculated one from the Alexandria database"}, "values": {"sites": {"Au": {"isomer_shift_mm_per_s": null, "quadrupole_splitting_mm_per_s": -0.67, "Vzz_1e21_V_per_m2": -6.32, "asymmetry": 0, "Vzz_axis": "along c"}}}, "ground_state": {"method": "r²SCAN", "program": "dft", "energy_above_hull_meV_per_atom": 20, "magnetic_order": "none"}, "notes_on_the_results": {"notes": ["The parameters are for atoms at rest. Velocities are for the γ ray of 77.3 keV. The splitting has the sign of eQVzz, for the ground level's tabulated quadrupole moment Q of +547 mb (Stone, IAEA, INDC(NDS)-0833, 2021).", "At Au the isomer shift comes out as +5.92 mm/s.", "By Löwdin's projections in the DFT code, Au's d orbitals hold 9.59 electrons, and dxy + dx²−y² − (dxz + dyz)/2 − dz² is +0.01, with z along the axis of Vzz. These counts move charge from anions to cations, so they compare only between sites with like neighbours, and to about 0.03 electron. A positive imbalance makes Vzz more positive, but uneven p orbitals, which aren't counted, often outweigh it.", "The isomer shift is against a source in Pt, from the density at the nucleus by a straight line that is fitted to the measured shifts of 12 sites. It misses those by nearly a fifth of their range, so the shift isn't given as a value."]}, "run_times": {"this_property": ["r²SCAN single point with electric field gradients (10 atoms, 2,028 k-points): 2.2 min on 4 vCPUs (Intel Xeon).", "r²SCAN single point with electric field gradients on a coarser k-mesh as a check (10 atoms, 1,014 k-points): 39 s on 4 vCPUs (Intel Xeon).", "r²SCAN single point (10 atoms, 400 k-points): 50 s on 4 vCPUs (AMD EPYC).", "Together these used 15 vCPU-minutes."]}}